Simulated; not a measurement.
{"formula": "AgBiF4", "space_group": "I4_1md", "property": "orbital make-up of the electronic states", "method": {"name": "r²SCAN, with Löwdin's projections of the states", "program": "our DFT code", "known_error": "In our tests on 61 crystals, our DFT code and VASP agreed within 0.05 eV on a centre and 1 point on a share nine times in ten, but another choice of orbitals often changes a share by 10 to 60% of itself, and typically moves a centre by 0.1 eV, or by 0.3 for an early metal's d and 0.7 for a metal's p."}, "notes": ["Our DFT code projects the states on free atoms' orbitals, made orthogonal by Löwdin's method, and our own script averages over energy, so counts and shares are approximate.", "A shell's centre is the mean energy of the middle 80% of its filled states, over all its element's atoms, and its marks are the means around their 10% and 90% points. Its count includes its share of the bonds, so a formally empty shell has one too.", "What a shell has below the lowest energy that is counted, as in the 2s bands of N, O and F, is left out, so its count can be short.", "Energies are from the valence-band top, and states are counted down to −12 eV, or −17 for Bi 6s. A shell may have gaps between its marks, so its centre is a mean and needn't be a level. Weight in a distant band can pull a mark far out, and the centre too.", "The shares of the highest filled and the lowest empty state are means over any states that are degenerate with them. Those within 0.3 eV can differ, since a flatter band nearby can outweigh that state.", "These states are calculated without spin–orbit coupling, which would split Bi 6p.", "The remaining notes are on the crystal's structure and ground state.", "r²SCAN puts Cu's and Ag's filled d levels too high, so such a compound's gap is typically 1 to 2 eV too narrow, and can close.", "With spin–orbit coupling a gap in r²SCAN is usually too narrow, so it needn't be nearer the real one than the gap without."], "caution": "Some of these results are doubtful; see the notes after them.", "structure": {"cell": {"a": 7.656, "c": 7.494}, "sites": [["Ag", "4a", 0, 0, 0], ["Bi", "4a", 0, 0, 0.4922], ["F", "8b", 0, 0.1878, 0.2765], ["F", "8b", 0, 0.2035, 0.7362]], "relaxed_in": "r²SCAN", "starting_structure": "a calculated one from the Alexandria database"}, "values": {"filled_shells": {"Ag 4d": {"electrons_per_atom": 10.0, "centre_eV": -0.79, "lower_mark_eV": -2.1, "upper_mark_eV": -0.2}, "Bi 6s": {"electrons_per_atom": 1.9, "centre_eV": -8.31, "lower_mark_eV": -10.4, "upper_mark_eV": -1.6}, "Bi 6p": {"electrons_per_atom": 1.0, "centre_eV": -5.17, "lower_mark_eV": -5.9, "upper_mark_eV": -2.7}, "F 2p": {"electrons_per_atom": 5.7, "centre_eV": -4.03, "lower_mark_eV": -5.4, "upper_mark_eV": -2.6}}, "shares_within_0.3_eV_of_the_valence_band_top_percent": {"Ag 4d": 77, "F 2p": 19, "Bi 6s": 2, "Bi 6p": 1, "the rest": 1}, "shares_within_0.3_eV_of_the_conduction_band_bottom_percent": {"Bi 6p": 36, "F 2p": 10, "Bi 6s": 1, "the rest": 52}, "shares_of_the_highest_filled_state_percent": {"Ag 4d": 75, "F 2p": 22, "Bi 6s": 2, "Bi 6p": 1, "the rest": 1}, "shares_of_the_lowest_empty_state_percent": {"Bi 6p": 39, "F 2p": 11, "Bi 6s": 1, "the rest": 49}}, "ground_state": {"method": "r²SCAN", "program": "our DFT code", "energy_above_hull_meV_per_atom": 92, "magnetic_order": "none"}, "notes_on_the_results": {"notes": ["The rest of the states lies in shells that aren't named, such as most elements' outer s, or in no orbital, as between the atoms. At the conduction-band bottom it is so large that the named shells are a poor description. Most metals' empty p shells aren't projected on, so their neighbours' counts and shares take in part of that weight.", "The remaining notes are on the crystal's structure and ground state.", "Another structure of this formula, one from Alexandria in space group P4/mmm, lies 73 meV per atom below the crystal."]}, "run_times": {"this_property": ["Our DFT code, r²SCAN single point with density of states (12 atoms, 5×5×5 k-mesh, 11×11×11 k-mesh for the density of states): 24 s on 16 vCPUs (AMD EPYC)."]}}